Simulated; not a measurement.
{"formula": "SrPd6Al12", "space_group": "R-3m", "property": "Bader charges", "method": {"name": "r²SCAN, with Bader's analysis of the density", "program": "our DFT code", "known_error": "In our tests on over 100 crystals, our DFT code's and VASP's mean charges of an element differed by 0.01 e in the median, and by about 0.3 e at most, in perchlorates, where our DFT code's match a calculation with all the electrons."}, "notes": ["Sites are numbered by element in the order of the structure's list, and are given only where an element's atoms differ by 0.05 e or more.", "A Bader charge is not an oxidation state: in a salt it's usually smaller, and in an alloy it also counts how the atoms share the space.", "Our own script averages the atoms' charges, and gives any maximum of the density on a bond between two like atoms of a non-metal or metalloid to those atoms.", "Electrons between the atoms, as in an electride, count as an atom's unless the density has a maximum there."], "structure": {"cell": {"a": 11.363, "c": 8.753}, "sites": [["Sr", "3a", 0, 0, 0], ["Pd", "18h", 0.1419, 0.8581, 0.5811], ["Al", "18g", 0.3835, 0, 0.5], ["Al", "18h", 0.0866, 0.9134, 0.3222]], "relaxed_in": "r²SCAN", "starting_structure": "a calculated one from the Alexandria database"}, "values": {"mean_charges_e": {"Sr": 1.35, "Pd": -2.88, "Al": 1.33}, "charges_of_unlike_sites_e": {"Al1": 1.56, "Al2": 1.1}, "mean_basin_volumes_Å3": {"Sr": 20.1, "Pd": 29.6, "Al": 10.7}}, "ground_state": {"method": "r²SCAN", "program": "our DFT code", "energy_above_hull_meV_per_atom": 72, "magnetic_order": "none"}, "run_times": {"this_property": ["Our DFT code, r²SCAN single point with Bader charges (19 atoms, 7×7×7 k-mesh): 46 s on 16 vCPUs (Intel Xeon)."]}}